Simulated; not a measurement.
{"material": "amorphous SiO₂/largely crystalline HfO₂ with an oxide layer of 50% Pm and 50% Sm, at 10.9×10¹⁴ cations/cm²", "family": "thinner and thicker dipole layers between amorphous silica and largely crystalline hafnia", "design": {"dopant": "Pm", "codopant": "Sm", "share": 50, "cations": 12}, "added_cations_1e14_per_cm2": {"Pm": 5.44, "Sm": 5.44}, "method": "Learned potentials made this structure. NEP89 quenched the two films, and PET-MAD relaxed them, and then, with every mass set to 25 u, melted the middle of the stack at 5000 K, held it at 3200 K for 4.5 ps, cooled it to 1400 K in 9 ps and then to 100 K, and relaxed it. r²SCAN in our DFT code at 500 eV (PAW, Γ point, dipole correction) then relaxed it for up to 12 steps, towards 0.12 eV/Å. Atoms tagged 0 stayed where the potentials put them, and those tagged 2 moved as one body. The undoped stacks' and crystalline oxides' values were calculated beforehand in our DFT code, with the same PAW files. A threshold shift is the vacuum step of a blank, which is the same stack with a layer of HfO₂, less this stack's. The learned potential is poor for open 4f shells, so it melted La in place of Pm, and only the DFT relaxation tells the two apart. There Pm is trivalent, with its 4f electrons held in the core, so their levels are left out of the gap. The learned potential is poor for open 4f shells, so it melted Y in place of Sm, and only the DFT relaxation tells the two apart. There Sm is trivalent, with its 4f electrons held in the core, so their levels are left out of the gap. The blank's layer has as many cations as this one. What HSE06 adds to the blank is taken from a blank with eight. No cell was tested for whether bonds still join the silica to the hafnia.", "check_against_measurements": "At this dose the method failed its check. With La, Al and Y, mean shifts from the blank were 0.37 V off, where predicting no shift gives 0.29, though the three came out in the measured order. From the stack with no layer, which wasn't the check's zero, they were 0.20 V off. The measured values were interpolated or scaled from other doses, and the other elements and quantities are unchecked at this one. No measured shift was compared for Pm. No measured shift was compared for Sm.", "limits": "There is no silicon channel, gate metal or fixed charge, and the layer was put at the interface by hand. The potentials have no explicit long-range electrostatics. PET-MAD's energies favour large dipoles more than r²SCAN's do, so it probably exaggerates differences between layers. The slab's free faces can set its gap. The melt's height is fixed by an assumed volume for each oxide, which the added thickness mostly repeats.", "note": "This is one small glass. Its step scatters from glass to glass by 0.6 to 1.2 V, depending on the layer, so only the mean of many is a prediction. A state's shares are as our DFT code divides it among the atoms, and another division would give other shares.", "caution": "Some of these results are doubtful; see the notes after them.", "zero_of_the_shifts": "The blank only adds HfO₂ to HfO₂, which should shift nothing, yet its vacuum step lies 0.41 ± 0.05 V from that of the stack with no layer, for an unknown cause. So the zero of these shifts is unsure by about that much, and those from the blank were mostly more negative than the measured ones.", "threshold_shift_of_all_cells_V": {"mean": -0.766, "standard_error": 0.071, "cells": 128, "mean_from_the_stack_with_no_layer": -0.356}, "r2SCAN": {"vacuum_step_hafnia_less_silica_eV": -1.993, "slab_gap_eV": 3.7, "highest_filled_state_shares": {"Si": 0.04, "O": 0.95, "Hf": 0.0, "Pm": 0.01, "Sm": 0.0}, "lowest_empty_state_shares": {"Si": 0.0, "O": 0.44, "Hf": 0.56, "Pm": 0.0, "Sm": 0.0}, "threshold_shift_V": 0.196, "largest_force_left_eV_per_angstrom": 0.105, "dopants": {"Pm": {"effective_coordination_number": 5.82, "oxygen_bond_angstrom": 2.381, "share_of_its_oxygens_on_Si": 0.48, "share_of_its_oxygens_on_Hf": 0.48}, "Sm": {"effective_coordination_number": 5.18, "oxygen_bond_angstrom": 2.328, "share_of_its_oxygens_on_Si": 0.7, "share_of_its_oxygens_on_Hf": 0.33}}, "Si_O_Si_bridges": 36, "oxygens_on_one_Si": 24, "O_O_bonds": 0}, "structure_from_the_learned_potentials": {"cell_angstrom": [10.5, 10.5, 31.0], "elements": "Si O Si O O O O Si Si Si O Si Si O O O O O Si O O O Si Si O O Si O O Si Si O Si O O O O O Si O O Si O O O O O Si Si O O O O Si Si O O O O O O Si Si O O O O Si O Si O O O Hf Hf O Hf Hf O Hf Hf O O O O O O O O O Hf Hf Hf O O O O O O O Hf Hf Hf Hf O O O O Hf O O O Hf O O Hf O O O O O Hf O O O O O Hf O O O O Hf O Hf Hf Hf Hf O O O O O Hf O O O Pm O O O Sm O Sm Sm O Sm O O Pm O Sm O Sm O Pm O O Pm Pm Pm O O O", "tags": "111110010000110110011101010101100001001110000101001011000001110010111011222111211211211111222111121211121212111112122212112122121112111112111221111111111111111111111111111111", "positions_angstrom": [[6.459, 6.468, 9.82], [10.24, 0.056, 12.64], [4.136, 7.085, 13.002], [2.707, 0.284, 13.014], [7.048, 0.756, 9.387], [4.228, 0.771, 6.017], [3.615, 0.023, 8.371], [0.519, 6.452, 10.102], [8.544, 1.323, 6.132], [1.654, 8.799, 6.637], [7.317, 7.693, 6.114], [6.32, 3.353, 6.169], [10.253, 8.768, 15.273], [7.948, 3.161, 9.805], [10.498, 6.438, 8.558], [7.165, 5.838, 11.112], [10.422, 7.49, 11.167], [3.289, 8.769, 6.468], [4.272, 9.977, 6.986], [6.203, 8.053, 10.124], [10.245, 2.567, 10.899], [2.928, 0.194, 19.06], [1.027, 1.058, 5.848], [6.625, 2.342, 9.231], [3.034, 5.487, 8.034], [5.518, 2.792, 10.333], [7.544, 6.204, 6.756], [8.123, 5.204, 16.446], [8.376, 9.32, 7.997], [5.258, 0.22, 16.41], [8.69, 2.864, 11.235], [3.107, 3.1, 7.143], [0.102, 6.146, 6.978], [7.594, 2.522, 5.584], [7.888, 10.376, 5.717], [8.391, 3.96, 12.372], [9.104, 5.886, 6.449], [1.35, 9.315, 8.178], [0.908, 3.648, 10.627], [9.386, 10.35, 10.209], [2.726, 7.149, 13.864], [2.081, 4.222, 7.678], [1.308, 1.248, 7.453], [0.946, 4.78, 6.671], [2.177, 1.953, 5.07], [2.062, 3.497, 11.712], [8.712, 1.345, 7.777], [4.732, 8.679, 10.388], [7.343, 9.203, 6.717], [6.665, 4.953, 6.176], [6.654, 0.905, 16.792], [1.139, 9.95, 5.59], [4.729, 10.194, 10.757], [3.501, 6.406, 9.278], [8.544, 0.18, 8.901], [5.803, 9.532, 7.108], [6.145, 2.661, 7.647], [0.892, 7.412, 6.328], [7.179, 6.339, 8.335], [0.06, 5.058, 10.856], [1.442, 3.684, 9.086], [8.866, 0.004, 11.768], [2.012, 0.276, 8.565], [4.918, 3.121, 5.332], [3.836, 8.001, 9.148], [10.025, 1.533, 5.488], [1.769, 0.669, 10.069], [7.004, 5.732, 15.326], [2.156, 6.415, 10.231], [3.613, 2.255, 5.843], [4.929, 5.775, 9.766], [7.878, 9.384, 12.325], [2.013, 9.623, 24.081], [9.019, 7.951, 25.212], [0.28, 5.515, 23.603], [1.74, 5.713, 20.002], [9.115, 2.665, 22.982], [0.527, 10.49, 20.863], [9.029, 4.525, 24.109], [8.431, 0.869, 17.608], [5.419, 7.505, 21.409], [7.27, 6.706, 25.339], [1.881, 2.233, 15.09], [7.358, 1.108, 22.741], [5.517, 1.559, 24.786], [1.232, 8.757, 19.756], [8.778, 4.788, 19.377], [7.227, 6.293, 21.639], [5.772, 2.195, 21.017], [5.439, 7.461, 19.417], [3.76, 0.224, 24.619], [7.261, 0.223, 24.63], [5.517, 7.96, 25.205], [5.318, 10.384, 19.976], [3.766, 3.581, 22.53], [8.151, 1.474, 11.932], [3.889, 1.119, 22.74], [3.772, 9.146, 25.922], [0.366, 8.76, 21.995], [9.02, 1.555, 24.802], [3.873, 1.398, 20.409], [10.119, 8.778, 18.462], [3.955, 8.942, 18.972], [3.78, 5.518, 23.602], [3.583, 8.54, 21.009], [2.019, 1.559, 24.784], [7.278, 3.678, 22.438], [2.008, 7.052, 23.405], [7.331, 3.532, 20.234], [4.296, 2.699, 13.306], [9.237, 2.846, 20.95], [3.827, 6.137, 21.677], [2.066, 2.58, 23.002], [5.53, 4.532, 24.099], [7.803, 6.817, 14.358], [0.259, 0.221, 24.629], [5.51, 7.052, 23.399], [3.769, 6.704, 25.342], [10.478, 6.116, 21.656], [0.265, 9.141, 25.93], [1.905, 1.598, 21.098], [7.079, 0.319, 20.823], [7.259, 9.144, 25.93], [8.277, 9.478, 18.076], [2.029, 4.529, 24.1], [0.27, 6.7, 25.348], [3.494, 2.818, 19.118], [7.285, 5.516, 23.601], [0.422, 3.693, 22.451], [8.946, 9.808, 15.275], [0.685, 3.779, 18.393], [5.519, 9.624, 24.07], [3.603, 1.271, 14.405], [9.052, 10.091, 20.821], [0.045, 4.439, 20.222], [8.928, 8.005, 21.584], [5.5, 2.66, 23.061], [2.016, 7.955, 25.21], [3.122, 7.463, 17.986], [9.644, 2.072, 16.403], [0.136, 1.083, 22.779], [9.022, 7.048, 23.404], [9.013, 9.619, 24.084], [1.872, 7.34, 21.248], [3.154, 5.232, 16.239], [5.197, 7.739, 14.012], [6.401, 4.581, 14.42], [7.308, 6.475, 18.414], [4.32, 5.53, 12.666], [3.919, 7.994, 11.686], [1.008, 9.847, 15.231], [10.026, 4.289, 16.424], [0.003, 0.352, 18.709], [6.039, 4.218, 12.309], [3.9, 7.274, 15.948], [9.182, 7.492, 19.666], [0.013, 1.13, 14.511], [5.972, 6.519, 16.359], [4.913, 9.303, 17.128], [1.871, 1.762, 17.674], [6.054, 4.632, 19.218], [7.044, 8.948, 14.169], [10.337, 7.843, 13.949], [9.314, 6.031, 12.84], [6.991, 8.896, 21.586], [2.464, 4.526, 13.992], [5.302, 10.481, 14.775], [3.957, 1.204, 16.504], [3.608, 5.134, 18.649], [3.618, 1.618, 11.05], [1.447, 8.906, 12.422], [7.655, 1.691, 19.274], [0.087, 4.781, 14.399], [10.339, 7.926, 16.688]]}, "structure_after_r2SCAN": {"cell_angstrom": [10.5, 10.5, 31.0], "elements": "Si O Si O O O O Si Si Si O Si Si O O O O O Si O O O Si Si O O Si O O Si Si O Si O O O O O Si O O Si O O O O O Si Si O O O O Si Si O O O O O O Si Si O O O O Si O Si O O O Hf Hf O Hf Hf O Hf Hf O O O O O O O O O Hf Hf Hf O O O O O O O Hf Hf Hf Hf O O O O Hf O O O Hf O O Hf O O O O O Hf O O O O O Hf O O O O Hf O Hf Hf Hf Hf O O O O O Hf O O O Pm O O O Sm O Sm Sm O Sm O O Pm O Sm O Sm O Pm O O Pm Pm Pm O O O", "tags": "111110010000110110011101010101100001001110000101001011000001110010111011222111211211211111222111121211121212111112122212112122121112111112111221111111111111111111111111111111", "positions_angstrom": [[6.519, 6.507, 9.82], [10.392, -0.14, 12.501], [4.197, 7.013, 12.87], [2.588, 0.443, 12.917], [7.053, 0.729, 9.402], [4.228, 0.771, 6.017], [3.615, 0.023, 8.371], [0.614, 6.466, 10.063], [8.544, 1.323, 6.132], [1.654, 8.799, 6.637], [7.317, 7.693, 6.114], [6.32, 3.353, 6.169], [10.544, 8.828, 15.145], [7.819, 3.118, 9.945], [10.498, 6.438, 8.558], [7.294, 5.886, 11.076], [10.584, 7.543, 11.117], [3.289, 8.769, 6.468], [4.272, 9.977, 6.986], [6.233, 8.083, 10.132], [10.253, 2.546, 10.794], [3.086, 0.002, 18.868], [1.027, 1.058, 5.848], [6.563, 2.288, 9.222], [3.034, 5.487, 8.034], [5.372, 2.713, 10.22], [7.544, 6.204, 6.756], [8.281, 5.107, 16.314], [8.376, 9.32, 7.997], [5.338, 0.071, 16.153], [8.731, 2.775, 11.261], [3.107, 3.1, 7.143], [0.102, 6.146, 6.978], [7.594, 2.522, 5.584], [7.888, 10.376, 5.717], [8.506, 3.882, 12.389], [9.104, 5.886, 6.449], [1.35, 9.315, 8.178], [0.927, 3.63, 10.601], [9.452, 10.342, 10.143], [2.794, 7.081, 13.743], [2.081, 4.222, 7.678], [1.308, 1.248, 7.453], [0.946, 4.78, 6.671], [2.177, 1.953, 5.07], [2.04, 3.406, 11.72], [8.712, 1.345, 7.777], [4.754, 8.71, 10.342], [7.343, 9.203, 6.717], [6.665, 4.953, 6.176], [6.865, 0.545, 16.316], [1.139, 9.95, 5.59], [4.716, 10.215, 10.746], [3.573, 6.399, 9.25], [8.544, 0.18, 8.901], [5.803, 9.532, 7.108], [6.145, 2.661, 7.647], [0.892, 7.412, 6.328], [7.179, 6.339, 8.335], [0.134, 5.066, 10.807], [1.487, 3.658, 9.083], [8.993, -0.126, 11.709], [2.012, 0.276, 8.565], [4.918, 3.121, 5.332], [3.902, 7.992, 9.092], [10.025, 1.533, 5.488], [1.775, 0.698, 10.058], [7.134, 5.661, 15.245], [2.239, 6.395, 10.21], [3.613, 2.255, 5.843], [5.0, 5.779, 9.765], [8.007, 9.242, 12.236], [2.292, 9.382, 23.724], [9.298, 7.711, 24.854], [0.558, 5.274, 23.246], [2.043, 5.39, 19.73], [9.364, 2.406, 22.63], [0.86, 10.28, 20.53], [9.307, 4.285, 23.751], [8.668, 0.609, 17.122], [5.698, 7.345, 21.094], [7.548, 6.466, 24.982], [2.125, 2.322, 15.054], [7.641, 0.855, 22.372], [5.796, 1.319, 24.428], [1.493, 8.506, 19.441], [9.082, 4.529, 19.039], [7.503, 6.093, 21.296], [6.075, 1.961, 20.666], [5.75, 7.355, 19.131], [4.039, -0.017, 24.261], [7.54, -0.017, 24.273], [5.795, 7.719, 24.848], [5.575, 10.194, 19.639], [4.054, 3.341, 22.17], [8.323, 1.36, 12.002], [4.161, 0.892, 22.395], [4.05, 8.905, 25.564], [0.657, 8.537, 21.675], [9.298, 1.315, 24.444], [4.136, 1.234, 20.092], [10.298, 8.634, 18.249], [4.16, 8.764, 18.772], [4.058, 5.278, 23.244], [3.851, 8.369, 20.799], [2.297, 1.319, 24.426], [7.558, 3.449, 22.081], [2.287, 6.812, 23.047], [7.609, 3.266, 19.839], [4.383, 2.659, 13.141], [9.488, 2.531, 20.606], [4.118, 5.921, 21.327], [2.344, 2.36, 22.67], [5.808, 4.291, 23.741], [7.943, 6.785, 14.345], [0.537, -0.019, 24.271], [5.788, 6.811, 23.042], [4.048, 6.464, 24.985], [10.767, 5.882, 21.317], [0.544, 8.901, 25.573], [2.16, 1.465, 20.786], [7.384, 0.094, 20.389], [7.537, 8.904, 25.573], [8.437, 9.3, 17.897], [2.307, 4.289, 23.743], [0.548, 6.46, 24.991], [3.746, 2.625, 18.807], [7.563, 5.275, 23.244], [0.671, 3.448, 22.114], [9.224, 9.841, 15.278], [1.009, 3.476, 18.189], [5.797, 9.384, 23.712], [3.705, 1.264, 14.268], [9.388, 9.844, 20.429], [0.336, 4.157, 19.949], [9.206, 7.807, 21.262], [5.793, 2.42, 22.705], [2.294, 7.714, 24.853], [3.362, 7.181, 17.954], [9.866, 1.989, 16.135], [0.412, 0.83, 22.431], [9.301, 6.808, 23.046], [9.292, 9.378, 23.727], [2.154, 7.081, 20.889], [3.296, 5.043, 16.083], [5.337, 7.581, 13.839], [6.458, 4.561, 14.333], [7.538, 6.224, 18.267], [4.32, 5.462, 12.507], [3.923, 8.004, 11.623], [1.28, 9.903, 15.041], [10.289, 4.213, 16.306], [0.287, 0.167, 18.357], [6.113, 4.142, 12.157], [4.012, 7.159, 15.811], [9.403, 7.239, 19.366], [0.308, 1.308, 14.116], [6.14, 6.436, 16.314], [4.969, 9.177, 16.887], [2.067, 1.571, 17.451], [6.288, 4.428, 18.951], [7.163, 8.921, 14.163], [10.516, 7.891, 13.84], [9.408, 6.05, 12.724], [7.287, 8.72, 21.252], [2.616, 4.461, 13.88], [5.213, 10.325, 14.523], [4.165, 1.162, 16.363], [3.884, 4.881, 18.362], [3.573, 1.592, 11.021], [1.601, 8.845, 12.41], [7.886, 1.49, 18.812], [0.33, 4.682, 14.204], [10.686, 7.889, 16.482]]}, "notes_on_the_results": {"known_limit": "Where our DFT code holds a lanthanide's 4f shell in the core, it uses pslibrary's PAW files with an added f projector. That projector was set by agreement with VASP, so a repeat in VASP isn't wholly independent. "}, "run_times": ["melt and quench of 2 cells with the learned potential PET-MAD, 64 runs (174 atoms): 3,325 to 5,804 s each on 4 vCPUs (AMD EPYC, Intel Xeon).", "r²SCAN relaxation in our DFT code, 128 runs (174 atoms): 193 to 1,130 s each on 16 vCPUs (AMD EPYC, Intel Xeon).", "HSE06 single point in our DFT code, 4 runs (174 atoms): 570 to 1,102 s each on 16 vCPUs (AMD EPYC, Intel Xeon)."]}